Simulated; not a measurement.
{"formula": "TiPt8", "space_group": "I4/mmm", "property": "electron–phonon coupling and superconductivity", "method": {"name": "Harmonic phonons and their coupling to the electrons by linear response in PBEsol, with spin–orbit coupling, and then the isotropic Eliashberg equations, with an assumed μ* of 0.13, the conventional value (arXiv:cond-mat/9604124), which we take at the phonons' root mean square energy", "program": "dft", "known_error": "In our tests on 11 heavy superconductors it gave 0.4 to 3.4 times the measured transition temperatures, and typically 0.8 times."}, "notes": ["The mesh of phonons stands for a supercell 12 Å wide. The electrons' smearing of 0.4 eV, with which the phonons were calculated, can hide a weak charge-density wave. For the sums over the Fermi surface, the phonons and their coupling were interpolated onto a much denser mesh.", "A transition temperature of zero means that none was found down to 0.1 K.", "It's in PBEsol since we don't run r²SCAN's linear response with spin–orbit coupling."], "caution": "Some of these results are doubtful; see the notes after them.", "values": {"electron_phonon_coupling_lambda": 0.32, "lambda_by_the_element_that_moves": {"Ti": 0.02, "Pt": 0.3}, "three_lowest_branches_share_of_lambda_percent": 19, "most_strongly_coupled_share_of_the_zone_that_gives_half_of_lambda_percent": 47, "superconducting_temperature_K": 0.0, "superconducting_temperature_at_other_mu_star_K": {"0.10": 0.11, "0.16": 0}, "superconducting_temperature_anisotropic_K": 0.0, "sommerfeld_coefficient_with_phonon_enhancement_mJ_per_K2_per_mol_of_formula_units": 27, "states_of_both_spins_at_fermi_level_per_eV_per_atom": 0.96, "plasma_energy_eV": 4.7, "root_mean_square_fermi_speed_1e6_m_per_s": 0.36, "coupling_weighted_logarithmic_mean_phonon_energy_meV": 14, "coupling_weighted_root_mean_square_phonon_energy_meV": 15, "lambda_times_mean_square_phonon_energy_meV2": 75, "phonon_energy_below_which_half_of_lambda_lies_meV": 14, "highest_phonon_energy_meV": 30}, "structure": {"cell": {"a": 8.354, "c": 3.908}, "sites": [["Ti", "2a", 0, 0, 0], ["Pt", "8h", 0.3382, 0.3382, 0], ["Pt", "8i", 0.329, 0, 0]], "relaxed_in": "r²SCAN", "starting_structure": "a measured one from the Crystallography Open Database"}, "ground_state": {"method": "r²SCAN", "program": "dft", "energy_above_hull_meV_per_atom": 0, "magnetic_order": "none"}, "notes_on_the_results": {"notes": ["The values aren't for the structure given, but for the one to which it relaxes again in PBEsol without spin–orbit coupling, where its volume is 1.7% smaller.", "With an eighth of the points on the mesh for the Fermi surface, λ comes out within 1%. The full mesh's density of states is within 3% of the converged one. The phonons' own mesh wasn't refined. The phonons were calculated directly at none of the wavevectors that would double the primitive cell, so an instability there could be missed."]}, "run_times": {"this_property": ["PBEsol single point, 2 runs (9 atoms): 7 s (81 k-points) and 15 s (648 k-points) on 4 vCPUs (Intel Xeon).", "PBEsol relaxation (9 atoms, 320 k-points, 5 steps): 19 s on 4 vCPUs (Intel Xeon 6975P-C).", "PBEsol+SOC DFPT electron–phonon coupling with its ground state, Boltzmann resistivity and Eliashberg equations (9 atoms, 9×9×9 k-mesh, 3×3×3 q-mesh, 22×22×22 fine k- and q-mesh): 10 h on 60 vCPUs (Intel Xeon).", "Together these used 612 vCPU-hours."]}}